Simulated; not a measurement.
{"formula": "Bi(HSeO3)(SeO3)", "space_group": "Cmc2_1", "property": "infrared spectrum", "method": {"name": "r²SCAN+rVV10, from the harmonic vibrations at Γ and the Born charges, with the response to a field in r²SCAN", "program": "dft", "known_error": "In our tests of r²SCAN on 200 measured infrared and Raman lines of 41 crystals, half of the frequencies were within 1.6% and nine in ten within 7%, soft ones worst, but no intensity was compared with a measurement."}, "notes": ["By symmetry, the optical modes are 12A2, seen in Raman spectra alone; and 17A1 + 11B1 + 17B2, seen in both Raman and infrared spectra.", "Only a few kinds of bond are examined in naming a mode's motion, so it may also stretch others.", "The lines are at their harmonic, transverse frequencies. Stability away from Γ wasn't calculated. Intensities are areas, averaged over directions and for a mole of the formula as it's written. A relative one has the largest as 100, and is null where symmetry forbids the line. Brackets give the direction of the field that is absorbed. Only the main shares of the kinetic energy are given.", "Harmonic stretches of bonds to H lie several per cent above the real ones.", "r²SCAN can greatly overstate the polar distortion of a salt of Pb or Bi, and the frequencies and the static permittivity may then be well off.", "The values leave out spin–orbit coupling.", "The remaining notes are on the crystal's structure and ground state.", "Without spin–orbit coupling, a wide gap in r²SCAN+rVV10 of an oxide of Bi is typically within about 10% of the measured edge of absorption.", "With spin–orbit coupling a gap in r²SCAN+rVV10 is usually too narrow, so it needn't be nearer the real one than the gap without."], "caution": "Some of these results are doubtful; see the notes after them.", "structure": {"cell": {"a": 5.704, "b": 6.706, "c": 17.17}, "sites": [["Bi", "4a", 0, -0.0634, 0], ["H", "4a", 0, 0.2844, 0.2859], ["Se", "4a", 0, 0.3576, 0.1072], ["Se", "4a", 0, 0.5528, 0.3684], ["O", "4a", 0, 0.2602, 0.0119], ["O", "4a", 0, 0.4268, 0.2756], ["O", "8b", 0.2289, 0.4317, 0.4084], ["O", "8b", 0.2296, 0.4848, 0.5952]], "relaxed_in": "r²SCAN+rVV10", "starting_structure": "a calculated one from the Materials Cloud three-dimensional crystals database, as copied in the data set Massive Atomic Diversity"}, "values": {"infrared_active_lines": 45, "strongest_line_cm-1": 699, "its_intensity_km_per_mol": 1463, "total_intensity_km_per_mol": 6233, "highest_polar_longitudinal_frequency_cm-1": 3697, "lines": [{"frequency_cm-1": 6, "symmetry": "A2", "relative_intensity": null, "raman_active": true, "kinetic_energy": "Bi 47%, Se 33%, O 20%"}, {"frequency_cm-1": 11, "symmetry": "A1 (∥ c)", "relative_intensity": 0, "raman_active": true, "kinetic_energy": "Bi 50%, Se 31%, O 19%"}, {"frequency_cm-1": 38, "symmetry": "B2 (∥ b)", "relative_intensity": 0, "raman_active": true, "kinetic_energy": "Bi 49%, Se 31%, O 20%"}, {"frequency_cm-1": 58, "symmetry": "A1 (∥ c)", "relative_intensity": 0, "raman_active": true, "kinetic_energy": "Se 52%, O 42%", "motion": "shifts HSeO₃ groups"}, {"frequency_cm-1": 62, "symmetry": "B2 (∥ b)", "relative_intensity": 0, "raman_active": true, "kinetic_energy": "Se 47%, O 40%"}, {"frequency_cm-1": 68, "symmetry": "A2", "relative_intensity": null, "raman_active": true, "kinetic_energy": "O 87%", "motion": "turns HSeO₃ groups"}, {"frequency_cm-1": 71, "symmetry": "B1 (∥ a)", "relative_intensity": 4, "raman_active": true, "kinetic_energy": "O 72%, Bi 17%", "motion": "turns HSeO₃ groups"}, {"frequency_cm-1": 82, "symmetry": "B1 (∥ a)", "relative_intensity": 9, "raman_active": true, "kinetic_energy": "O 69%, Bi 18%"}, {"frequency_cm-1": 83, "symmetry": "A2", "relative_intensity": null, "raman_active": true, "kinetic_energy": "O 54%, Bi 26%, Se 20%"}, {"frequency_cm-1": 107, "symmetry": "A1 (∥ c)", "relative_intensity": 0, "raman_active": true, "kinetic_energy": "Se 52%, O 27%, Bi 21%", "motion": "shifts HSeO₃ groups"}, {"frequency_cm-1": 107, "symmetry": "B2 (∥ b)", "relative_intensity": 3, "raman_active": true, "kinetic_energy": "Se 57%, O 26%, Bi 17%", "motion": "shifts HSeO₃ groups"}, {"frequency_cm-1": 107, "symmetry": "A2", "relative_intensity": null, "raman_active": true, "kinetic_energy": "O 65%, Se 29%"}, {"frequency_cm-1": 109, "symmetry": "B1 (∥ a)", "relative_intensity": 6, "raman_active": true, "kinetic_energy": "O 67%, Se 27%"}, {"frequency_cm-1": 111, "symmetry": "B2 (∥ b)", "relative_intensity": 2, "raman_active": true, "kinetic_energy": "Se 41%, O 36%, Bi 22%", "motion": "shifts SeO₃ groups"}, {"frequency_cm-1": 118, "symmetry": "A1 (∥ c)", "relative_intensity": 0, "raman_active": true, "kinetic_energy": "Se 39%, O 32%, Bi 29%", "motion": "shifts SeO₃ groups"}, {"frequency_cm-1": 124, "symmetry": "B1 (∥ a)", "relative_intensity": 18, "raman_active": true, "kinetic_energy": "O 60%, Se 25%"}, {"frequency_cm-1": 126, "symmetry": "A2", "relative_intensity": null, "raman_active": true, "kinetic_energy": "O 59%, Se 27%"}, {"frequency_cm-1": 169, "symmetry": "B1 (∥ a)", "relative_intensity": 4, "raman_active": true, "kinetic_energy": "O 72%, Se 23%", "motion": "turns HSeO₃ groups"}, {"frequency_cm-1": 174, "symmetry": "A2", "relative_intensity": null, "raman_active": true, "kinetic_energy": "O 77%, Se 19%", "motion": "turns HSeO₃ groups"}, {"frequency_cm-1": 180, "symmetry": "B2 (∥ b)", "relative_intensity": 2, "raman_active": true, "kinetic_energy": "O 44%, Se 34%, Bi 18%"}, {"frequency_cm-1": 181, "symmetry": "A1 (∥ c)", "relative_intensity": 0, "raman_active": true, "kinetic_energy": "O 59%, Se 22%"}, {"frequency_cm-1": 190, "symmetry": "A1 (∥ c)", "relative_intensity": 0, "raman_active": true, "kinetic_energy": "Se 54%, Bi 30%, O 16%"}, {"frequency_cm-1": 195, "symmetry": "B2 (∥ b)", "relative_intensity": 0, "raman_active": true, "kinetic_energy": "Se 41%, Bi 28%, O 28%"}, {"frequency_cm-1": 213, "symmetry": "A2", "relative_intensity": null, "raman_active": true, "kinetic_energy": "H 81%, O 18%", "motion": "bends HSeO₃ groups"}, {"frequency_cm-1": 217, "symmetry": "B1 (∥ a)", "relative_intensity": 19, "raman_active": true, "kinetic_energy": "H 81%, O 18%", "motion": "bends HSeO₃ groups"}, {"frequency_cm-1": 278, "symmetry": "B1 (∥ a)", "relative_intensity": 0, "raman_active": true, "kinetic_energy": "O 83%", "motion": "turns SeO₃ groups"}, {"frequency_cm-1": 278, "symmetry": "A2", "relative_intensity": null, "raman_active": true, "kinetic_energy": "O 81%", "motion": "turns SeO₃ groups"}, {"frequency_cm-1": 311, "symmetry": "A1 (∥ c)", "relative_intensity": 6, "raman_active": true, "kinetic_energy": "O 86%"}, {"frequency_cm-1": 319, "symmetry": "B2 (∥ b)", "relative_intensity": 0, "raman_active": true, "kinetic_energy": "O 87%"}, {"frequency_cm-1": 344, "symmetry": "A1 (∥ c)", "relative_intensity": 3, "raman_active": true, "kinetic_energy": "O 91%", "motion": "bends HSeO₃ groups"}, {"frequency_cm-1": 349, "symmetry": "B2 (∥ b)", "relative_intensity": 0, "raman_active": true, "kinetic_energy": "O 91%", "motion": "bends HSeO₃ groups"}, {"frequency_cm-1": 353, "symmetry": "B1 (∥ a)", "relative_intensity": 24, "raman_active": true, "kinetic_energy": "O 88%", "motion": "bends SeO₃ groups"}, {"frequency_cm-1": 355, "symmetry": "A2", "relative_intensity": null, "raman_active": true, "kinetic_energy": "O 86%", "motion": "bends SeO₃ groups"}, {"frequency_cm-1": 382, "symmetry": "A2", "relative_intensity": null, "raman_active": true, "kinetic_energy": "O 88%", "motion": "bends HSeO₃ groups"}, {"frequency_cm-1": 383, "symmetry": "B1 (∥ a)", "relative_intensity": 9, "raman_active": true, "kinetic_energy": "O 88%", "motion": "bends HSeO₃ groups"}, {"frequency_cm-1": 410, "symmetry": "A1 (∥ c)", "relative_intensity": 4, "raman_active": true, "kinetic_energy": "O 85%", "motion": "bends SeO₃ groups"}, {"frequency_cm-1": 414, "symmetry": "B2 (∥ b)", "relative_intensity": 8, "raman_active": true, "kinetic_energy": "O 85%", "motion": "bends SeO₃ groups"}, {"frequency_cm-1": 418, "symmetry": "A1 (∥ c)", "relative_intensity": 3, "raman_active": true, "kinetic_energy": "O 75%, Se 20%", "motion": "bends HSeO₃ groups"}, {"frequency_cm-1": 423, "symmetry": "B2 (∥ b)", "relative_intensity": 17, "raman_active": true, "kinetic_energy": "O 75%, Se 19%", "motion": "bends HSeO₃ groups"}, {"frequency_cm-1": 518, "symmetry": "A1 (∥ c)", "relative_intensity": 11, "raman_active": true, "kinetic_energy": "O 88%", "motion": "bends SeO₃ groups"}, {"frequency_cm-1": 528, "symmetry": "B2 (∥ b)", "relative_intensity": 16, "raman_active": true, "kinetic_energy": "O 91%", "motion": "bends SeO₃ groups"}, {"frequency_cm-1": 580, "symmetry": "A1 (∥ c)", "relative_intensity": 32, "raman_active": true, "kinetic_energy": "O 82%, Se 17%", "motion": "stretches Se–O"}, {"frequency_cm-1": 622, "symmetry": "B2 (∥ b)", "relative_intensity": 3, "raman_active": true, "kinetic_energy": "O 78%, Se 20%", "motion": "stretches Se–O"}, {"frequency_cm-1": 645, "symmetry": "A1 (∥ c)", "relative_intensity": 1, "raman_active": true, "kinetic_energy": "O 84%, Se 15%", "motion": "stretches Se–O antisymmetrically"}, {"frequency_cm-1": 649, "symmetry": "B2 (∥ b)", "relative_intensity": 33, "raman_active": true, "kinetic_energy": "O 85%", "motion": "stretches Se–O antisymmetrically"}, {"frequency_cm-1": 699, "symmetry": "A2", "relative_intensity": null, "raman_active": true, "kinetic_energy": "O 83%, Se 17%", "motion": "stretches Se–O antisymmetrically"}, {"frequency_cm-1": 699, "symmetry": "B1 (∥ a)", "relative_intensity": 100, "raman_active": true, "kinetic_energy": "O 83%, Se 17%", "motion": "stretches Se–O antisymmetrically"}, {"frequency_cm-1": 728, "symmetry": "B1 (∥ a)", "relative_intensity": 47, "raman_active": true, "kinetic_energy": "O 81%, Se 19%", "motion": "stretches Se–O antisymmetrically"}, {"frequency_cm-1": 728, "symmetry": "A2", "relative_intensity": null, "raman_active": true, "kinetic_energy": "O 81%, Se 19%", "motion": "stretches Se–O antisymmetrically"}, {"frequency_cm-1": 795, "symmetry": "A1 (∥ c)", "relative_intensity": 13, "raman_active": true, "kinetic_energy": "O 90%", "motion": "stretches Se–O symmetrically"}, {"frequency_cm-1": 808, "symmetry": "B2 (∥ b)", "relative_intensity": 3, "raman_active": true, "kinetic_energy": "O 90%", "motion": "stretches Se–O symmetrically"}, {"frequency_cm-1": 831, "symmetry": "A1 (∥ c)", "relative_intensity": 4, "raman_active": true, "kinetic_energy": "O 89%", "motion": "stretches Se–O symmetrically"}, {"frequency_cm-1": 838, "symmetry": "B2 (∥ b)", "relative_intensity": 3, "raman_active": true, "kinetic_energy": "O 89%", "motion": "stretches Se–O symmetrically"}, {"frequency_cm-1": 1041, "symmetry": "A1 (∥ c)", "relative_intensity": 9, "raman_active": true, "kinetic_energy": "H 89%", "motion": "bends HSeO₃ groups"}, {"frequency_cm-1": 1049, "symmetry": "B2 (∥ b)", "relative_intensity": 0, "raman_active": true, "kinetic_energy": "H 89%", "motion": "bends HSeO₃ groups"}, {"frequency_cm-1": 3696, "symmetry": "A1 (∥ c)", "relative_intensity": 0, "raman_active": true, "kinetic_energy": "H 94%", "motion": "stretches O–H"}, {"frequency_cm-1": 3696, "symmetry": "B2 (∥ b)", "relative_intensity": 6, "raman_active": true, "kinetic_energy": "H 94%", "motion": "stretches O–H"}]}, "ground_state": {"method": "r²SCAN+rVV10", "program": "dft", "energy_above_hull_meV_per_atom": 49, "magnetic_order": "none"}, "notes_on_the_results": {"notes": ["The Born charges, as means over directions and each element's atoms, are 4.20 for Bi, 0.35 for H, 2.97 for Se and −1.75 for O. A line's dipole needn't follow from the mean Born charges, since their principal values run from 2.82 to 5.84 for Bi, from 1.75 to 4.17 for Se and from −3.71 to −0.41 for O.", "The lowest vibration at Γ, at 6 cm⁻¹, is too near zero to tell whether the crystal would distort.", "The stiffness against its softest strain is too small, or too uncertain, to tell whether the structure is mechanically stable.", "The remaining notes are on the crystal's structure and ground state.", "The crystal's relaxation moved far from the starting structure.", "Another structure of this formula, in space group Cc, lies 22 meV per atom below the crystal."]}, "run_times": {"this_property": ["r²SCAN+rVV10 finite-difference Γ-point phonons with their ground state (20 atoms, 32 k-points): 2.2 min on 16 vCPUs (AMD EPYC).", "r²SCAN DFPT permittivity and Born charges with their ground state (20 atoms, 32 k-points, further k-points of its own for the field's response): 16 s on 16 vCPUs (AMD EPYC).", "Together these used 39 vCPU-minutes."]}}